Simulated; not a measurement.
{"formula": "La2SnO5", "space_group": "Pnma", "property": "band gap", "method": {"name": "HSE06, without phonons or spin–orbit coupling, but for the values that name the coupling", "program": "dft"}, "notes": ["The change that spin–orbit coupling makes to the gap is from HSE06 made self-consistent with it.", "Coordinates of k are in the reciprocal axes of the conventional cell."], "structure": {"cell": {"a": 7.729, "b": 3.896, "c": 16.436}, "sites": [["La", "4c", 0.1204, 0.25, 0.0824], ["La", "4c", 0.1321, 0.25, 0.7445], ["Sn", "4c", 0.1185, 0.25, 0.4286], ["O", "4c", 0.2828, 0.25, 0.3295], ["O", "4c", 0.3448, 0.25, 0.4959], ["O", "4c", 0.3914, 0.25, 0.6719], ["O", "4c", 0.4137, 0.25, 0.9662], ["O", "4c", 0.4122, 0.25, 0.15]], "relaxed_in": "r²SCAN", "starting_structure": "a calculated one from the Alexandria database"}, "values": {"band_gap_eV": 4.43, "gap_type": "direct", "valence_top_at": "Γ", "conduction_bottom_at": "Γ", "least_direct_gap_eV": 4.43, "band_gap_with_spin_orbit_eV": 4.43, "least_direct_gap_with_spin_orbit_eV": 4.43}, "ground_state": {"method": "r²SCAN", "program": "dft", "energy_above_hull_meV_per_atom": 54, "band_gap_eV": 3.48, "band_gap_with_spin_orbit_eV": 3.48, "magnetic_order": "none"}, "notes_on_the_results": {"notes": ["The valence bands are as high at a point near k = (0.46, 0.08, 0), to within 0.01 eV."], "on_the_method": {"known_error": "In our tests on crystals other than halides to which it gave 4 to 6 eV, HSE06 missed 14 measured band gaps by 0.4 eV on average, nearly always too narrow, and 28 edges of absorption by as much, either way."}}, "run_times": {"this_property": ["HSE06 single point with band energies, 2 runs (32 atoms): 38 s (15 k-points, bands at 1 k-point) and 75 s (18 k-points, bands at 8 k-points) on 16 vCPUs (AMD EPYC).", "HSE06+SOC single point with band energies (32 atoms, 15 k-points, bands at 1 k-point): 14 min on 8 vCPUs (AMD EPYC).", "Together these used 2.4 vCPU-hours."]}}